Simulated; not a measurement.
{"material": "Ba(110) on LaAlO₃(11−20) (rhombohedral perovskite structure)", "family": "metal films on oxides and halides", "design": {"metal": "Ba(110)", "substrate": "LaAlO3(11-20)"}, "interface": "Ba(110) on LaAlO₃(11−20) (rhombohedral perovskite structure)", "metal_structure": "bcc", "model": "A clean film on a clean face, at 0 K. It is strained to a common cell with at least six of its atoms to a layer, and never to a smaller one or a multiple of that, even where the two lattices match, so it usually meets the face at many different sites. The work of adhesion is the work to part them, or twice the metal's surface energy if that is less. The contact angle follows from it by the Young–Dupré equation.", "method": "r²SCAN+rVV10 with PAW at 450 eV, in the DFT code. The learned potential PET-MAD searched for the face's reconstruction and the film's placing, and DFT relaxed the lowest that it found, with the ceramic's lower half held and the film's outer layers rigid. There is no dipole correction. Each material's crystal and surface energy, and an insulator's band edges, were calculated once beforehand, and aren't among this design's timed runs.", "check_against_measurements": {"summary": "The work of adhesion was compared with published wetting, mostly read at second hand (Harding 1970, Ogino 1973, Li 1992, Gladkikh 2015, and others). Nearly all is of liquid drops, whose works were divided by 0.78, the median ratio of the liquids' measured tensions to the calculated surface energies. On 46 pairs, changes were 0.73 J/m² off, against 0.84 for predicting none, but changes of substrate alone were no better than predicting none, and Fe, Co and Ni on silica came out about 1 J/m² too low. So the least change is supported only for a change of metal. A single contact angle, fitted to all pairs, does better, at 0.60. Pairs that reacted in the laboratory were left out, though some are allowed here, such as Ti on MgO. The angle was not scored, and the height and the barrier are unchecked. Three pairs that were found later, on Y₂O₃ and BaTiO₃, were missed by 0.4 to 0.6 J/m², and leave those figures nearly as they are. Only 16 of the listed crystals were compared, so the rest are unchecked, as are films of Sb, Bi and compounds.", "properties": {"work of adhesion": {"bar": "missed, with an error in a change of 0.73 J/m² where at most 0.45 was allowed, and 73% of signs right where 80% were needed", "least_change_taken_as_resolved": "0.8 J/m²"}}, "failed": {"a work of adhesion's change between two substrates": "an error in a change of 0.68 J/m², against a bar of 0.45 and 0.60 for predicting no change"}}, "warnings": ["To fit the cell, the film is strained by over 7% in one direction, far more than a thick film would hold. The work to part is that strained film's, while the metal's surface energy, which sets the contact angle and caps the work of adhesion, is the unstrained one.", "A barrier below about 1 eV may be no barrier at all, since r²SCAN's Fermi level stops near its own conduction edge, which lies up to 0.8 eV below HSE06's."], "work_of_adhesion_J_per_m2": 0.8, "work_to_part_J_per_m2": 1.08, "work_to_part_before_sides_relax_J_per_m2": 1.33, "work_to_part_by_PET_MAD_J_per_m2": 0.89, "given_back_as_sides_relax_J_per_m2": {"film": 0.04, "ceramic": 0.21}, "contact_angle_degrees": 0, "metal_surface_energy_J_per_m2": 0.4, "ceramic_surface_energy_mean_of_both_faces_J_per_m2": 1.86, "first_layer_above_highest_ceramic_atom_angstrom": 2.16, "first_layer_to_nearest_ceramic_atom": {"Ba–O": {"least_angstrom": 2.46, "mean_angstrom": 2.55, "film_atoms": 7, "film_atoms_near_the_least": 7, "near_means_within_angstrom": 0.35}, "Ba–La": {"least_angstrom": 3.52, "mean_angstrom": 3.9, "film_atoms": 7, "film_atoms_near_the_least": 3, "near_means_within_angstrom": 0.35}, "Ba–Al": {"least_angstrom": 3.32, "mean_angstrom": 3.79, "film_atoms": 7, "film_atoms_near_the_least": 2, "near_means_within_angstrom": 0.35}}, "in_the_top_angstrom_of_a_cell_of_the_bare_face": "3 O and 2 La", "area_angstrom2": 121.3, "film_principal_strains": [0.0847, -0.0999], "angle_as_laid_between_film_shortest_in_plane_bond_and_face_shortest_repeat_degrees": 46.8, "k_mesh": [5, 1, 1], "electron_barrier_with_HSE06_edges_eV": 0.74, "ceramic_HSE06_gap_on_its_mesh_eV": 5.29, "barrier_range_over_the_middle_atoms_eV": 0.38, "barrier_definition": "The bulk's HSE06 conduction edge, lined up on the electrostatic potential at the slab's middle atoms, less the slab's r²SCAN+rVV10 Fermi level. The range is the span of those atoms' line-ups. That span is between single sites of a thin, relaxed slab, and isn't the mean's error. In 173 test designs the innermost atoms alone moved the mean by at most about 0.25 eV.", "bulk_HSE06_and_r2SCAN_edges_seconds_on_16_CPUs": 36, "crystals": ["LaAlO₃ is indexed in R-3c, with a = 5.353 Å, c = 13.077 Å, as DFT relaxed it. It started from the Crystallography Open Database's entry 1521190, which PET-MAD relaxed first."], "structure_relaxed_by_PET_MAD": {"cell_angstrom": [[-0.014, 5.344, 0.0], [-22.691, 0.0, 0.0], [0.0, 0.0, 34.039]], "elements": ["O", "O", "O", "O", "O", "O", "O", "O", "O", "La", "La", "La", "La", "La", "La", "Al", "Al", "Al", "Al", "Al", "Al", "O", "O", "O", "O", "O", "O", "O", "O", "O", "O", "O", "O", "O", "O", "O", "O", "O", "O", "La", "La", "La", "La", "La", "La", "Al", "Al", "Al", "Al", "Al", "Al", "O", "O", "O", "O", "O", "O", "O", "O", "O", "O", "O", "O", "O", "O", "O", "O", "O", "O", "La", "La", "La", "La", "La", "La", "Al", "Al", "Al", "Al", "Al", "Al", "O", "O", "O", "O", "O", "O", "O", "O", "O", "O", "O", "O", "O", "O", "O", "O", "O", "O", "La", "La", "La", "La", "La", "La", "Al", "Al", "Al", "Al", "Al", "Al", "O", "O", "O", "O", "O", "O", "O", "O", "O", "Ba", "Ba", "Ba", "Ba", "Ba", "Ba", "Ba", "Ba", "Ba", "Ba", "Ba", "Ba", "Ba", "Ba", "Ba", "Ba", "Ba", "Ba", "Ba", "Ba", "Ba", "Ba", "Ba", "Ba", "Ba", "Ba", "Ba", "Ba"], "positions_angstrom": [[-3.806, 1.671, 5.5], [-11.37, 1.671, 5.5], [-18.934, 1.671, 5.5], [-7.553, 3.668, 5.5], [-15.117, 3.668, 5.5], [-22.68, 3.668, 5.5], [-1.905, 5.341, 6.412], [-9.469, 5.341, 6.412], [-17.032, 5.341, 6.412], [-1.898, 2.67, 6.418], [-9.462, 2.67, 6.418], [-17.026, 2.67, 6.418], [-5.68, 2.669, 6.457], [-13.243, 2.669, 6.457], [-20.807, 2.669, 6.457], [-0.032, 5.124, 6.594], [-7.596, 5.124, 6.594], [-15.159, 5.124, 6.594], [-3.764, 0.216, 6.594], [-11.328, 0.216, 6.594], [-18.892, 0.216, 6.594], [-5.687, 5.342, 6.539], [-13.251, 5.342, 6.539], [-20.814, 5.342, 6.539], [-3.74, 3.911, 7.615], [-11.304, 3.911, 7.615], [-18.868, 3.911, 7.615], [-0.057, 1.429, 7.616], [-7.62, 1.429, 7.616], [-15.184, 1.429, 7.616], [-0.078, 4.144, 8.091], [-7.641, 4.144, 8.091], [-15.205, 4.144, 8.091], [-3.719, 1.197, 8.091], [-11.282, 1.197, 8.091], [-18.846, 1.197, 8.091], [-5.68, 2.671, 9.063], [-13.244, 2.671, 9.063], [-20.807, 2.671, 9.063], [-5.687, 5.342, 9.209], [-13.25, 5.342, 9.209], [-20.814, 5.342, 9.209], [-1.904, 5.342, 9.22], [-9.468, 5.342, 9.22], [-17.032, 5.342, 9.22], [-3.802, 2.677, 9.187], [-11.365, 2.677, 9.187], [-18.929, 2.677, 9.187], [-22.686, 2.665, 9.187], [-7.558, 2.665, 9.187], [-15.122, 2.665, 9.187], [-1.898, 2.671, 9.292], [-9.462, 2.671, 9.292], [-17.026, 2.671, 9.292], [-7.461, 1.261, 10.464], [-15.025, 1.261, 10.464], [-22.589, 1.261, 10.464], [-3.898, 4.082, 10.464], [-11.462, 4.082, 10.464], [-19.026, 4.082, 10.464], [-7.468, 3.933, 10.614], [-15.032, 3.933, 10.614], [-22.596, 3.933, 10.614], [-3.891, 1.41, 10.614], [-11.455, 1.41, 10.614], [-19.019, 1.41, 10.614], [-1.896, 5.332, 11.774], [-9.471, 5.35, 11.795], [-17.035, 5.338, 11.817], [-1.898, 2.676, 11.789], [-9.436, 2.661, 11.837], [-17.023, 2.671, 11.799], [-5.7, 2.671, 11.821], [-13.228, 2.671, 11.817], [-20.82, 2.67, 11.822], [-22.711, 5.347, 11.877], [-7.586, 5.339, 11.878], [-15.124, 5.341, 11.868], [-3.768, 0.005, 11.861], [-11.341, -0.006, 11.882], [-18.926, -0.003, 11.868], [-5.681, 5.343, 12.024], [-13.239, 5.328, 12.035], [-20.832, 5.343, 12.034], [-3.681, 3.921, 13.046], [-11.247, 3.893, 13.071], [-18.86, 3.892, 13.025], [-0.124, 1.439, 13.067], [-7.655, 1.397, 13.123], [-15.199, 1.439, 13.023], [-3.664, 1.234, 13.432], [-11.287, 1.214, 13.492], [-18.869, 1.211, 13.467], [-0.102, 4.102, 13.498], [-7.655, 4.063, 13.395], [-15.189, 4.119, 13.463], [-5.642, 2.625, 14.406], [-13.254, 2.669, 14.497], [-20.811, 2.661, 14.505], [-5.7, 5.337, 14.466], [-13.246, 5.35, 14.565], [-20.815, 5.325, 14.563], [-1.918, 5.364, 14.655], [-9.415, 5.306, 14.652], [-17.032, 5.334, 14.576], [-3.786, 2.827, 14.453], [-11.35, 2.815, 14.516], [-18.904, 2.822, 14.461], [-0.03, 2.502, 14.525], [-7.524, 2.559, 14.597], [-15.15, 2.508, 14.457], [-1.921, 2.671, 14.847], [-9.47, 2.613, 14.803], [-17.028, 2.664, 14.651], [-7.46, 1.144, 15.81], [-15.116, 1.095, 15.657], [-22.636, 1.078, 15.705], [-3.907, 4.215, 15.702], [-11.401, 4.188, 15.753], [-18.946, 4.226, 15.661], [-9.092, 2.409, 17.506], [-6.35, 5.312, 17.881], [-2.919, 3.095, 17.721], [-15.377, 1.542, 18.088], [-11.97, 4.52, 18.211], [-22.364, 0.968, 18.183], [-18.92, 3.894, 18.112], [-9.153, 5.035, 21.535], [-6.025, 2.669, 21.466], [-2.865, 0.369, 21.447], [-15.601, 4.25, 21.595], [-12.341, 1.961, 21.621], [-22.249, 3.492, 21.622], [-18.897, 1.189, 21.59], [-9.2, 2.319, 24.997], [-5.966, 5.372, 24.997], [-2.719, 3.082, 24.997], [-15.681, 1.556, 24.997], [-12.448, 4.609, 24.997], [-22.163, 0.792, 24.997], [-18.929, 3.846, 24.997], [-9.207, 4.991, 28.539], [-5.959, 2.701, 28.539], [-2.712, 0.41, 28.539], [-15.688, 4.227, 28.539], [-12.441, 1.937, 28.539], [-22.169, 3.464, 28.539], [-18.922, 1.174, 28.539]]}, "structure_relaxed_by_DFT": {"cell_angstrom": [[-0.014, 5.344, 0.0], [-22.691, 0.0, 0.0], [0.0, 0.0, 34.039]], "elements": ["O", "O", "O", "O", "O", "O", "O", "O", "O", "La", "La", "La", "La", "La", "La", "Al", "Al", "Al", "Al", "Al", "Al", "O", "O", "O", "O", "O", "O", "O", "O", "O", "O", "O", "O", "O", "O", "O", "O", "O", "O", "La", "La", "La", "La", "La", "La", "Al", "Al", "Al", "Al", "Al", "Al", "O", "O", "O", "O", "O", "O", "O", "O", "O", "O", "O", "O", "O", "O", "O", "O", "O", "O", "La", "La", "La", "La", "La", "La", "Al", "Al", "Al", "Al", "Al", "Al", "O", "O", "O", "O", "O", "O", "O", "O", "O", "O", "O", "O", "O", "O", "O", "O", "O", "O", "La", "La", "La", "La", "La", "La", "Al", "Al", "Al", "Al", "Al", "Al", "O", "O", "O", "O", "O", "O", "O", "O", "O", "Ba", "Ba", "Ba", "Ba", "Ba", "Ba", "Ba", "Ba", "Ba", "Ba", "Ba", "Ba", "Ba", "Ba", "Ba", "Ba", "Ba", "Ba", "Ba", "Ba", "Ba", "Ba", "Ba", "Ba", "Ba", "Ba", "Ba", "Ba"], "positions_angstrom": [[-3.806, 1.671, 5.5], [-11.37, 1.671, 5.5], [-18.934, 1.671, 5.5], [-7.553, 3.668, 5.5], [-15.117, 3.668, 5.5], [-22.68, 3.668, 5.5], [-1.905, 5.341, 6.412], [-9.469, 5.341, 6.412], [-17.032, 5.341, 6.412], [-1.898, 2.67, 6.418], [-9.462, 2.67, 6.418], [-17.026, 2.67, 6.418], [-5.68, 2.669, 6.457], [-13.243, 2.669, 6.457], [-20.807, 2.669, 6.457], [-0.032, 5.124, 6.594], [-7.596, 5.124, 6.594], [-15.159, 5.124, 6.594], [-3.764, 0.216, 6.594], [-11.328, 0.216, 6.594], [-18.892, 0.216, 6.594], [-5.687, 5.342, 6.539], [-13.251, 5.342, 6.539], [-20.814, 5.342, 6.539], [-3.74, 3.911, 7.615], [-11.304, 3.911, 7.615], [-18.868, 3.911, 7.615], [-0.057, 1.429, 7.616], [-7.62, 1.429, 7.616], [-15.184, 1.429, 7.616], [-0.078, 4.144, 8.091], [-7.641, 4.144, 8.091], [-15.205, 4.144, 8.091], [-3.719, 1.197, 8.091], [-11.282, 1.197, 8.091], [-18.846, 1.197, 8.091], [-5.68, 2.671, 9.063], [-13.244, 2.671, 9.063], [-20.807, 2.671, 9.063], [-5.687, 5.342, 9.209], [-13.25, 5.342, 9.209], [-20.814, 5.342, 9.209], [-1.904, 5.342, 9.22], [-9.468, 5.342, 9.22], [-17.032, 5.342, 9.22], [-3.802, 2.677, 9.187], [-11.365, 2.677, 9.187], [-18.929, 2.677, 9.187], [-22.686, 2.665, 9.187], [-7.558, 2.665, 9.187], [-15.122, 2.665, 9.187], [-1.898, 2.671, 9.292], [-9.462, 2.671, 9.292], [-17.026, 2.671, 9.292], [-7.461, 1.261, 10.464], [-15.025, 1.261, 10.464], [-22.589, 1.261, 10.464], [-3.898, 4.082, 10.464], [-11.462, 4.082, 10.464], [-19.026, 4.082, 10.464], [-7.468, 3.933, 10.614], [-15.032, 3.933, 10.614], [-22.596, 3.933, 10.614], [-3.891, 1.41, 10.614], [-11.455, 1.41, 10.614], [-19.019, 1.41, 10.614], [-1.898, 5.326, 11.747], [-9.47, 5.356, 11.754], [-17.033, 5.346, 11.779], [-1.899, 2.669, 11.856], [-9.448, 2.659, 11.899], [-17.021, 2.67, 11.858], [-5.697, 2.664, 11.858], [-13.222, 2.674, 11.862], [-20.818, 2.664, 11.865], [-22.706, 5.339, 11.888], [-7.582, 5.337, 11.884], [-15.126, 5.344, 11.884], [-3.78, 0.001, 11.88], [-11.341, 0.002, 11.896], [-18.922, -0.003, 11.884], [-5.685, 5.351, 12.017], [-13.241, 5.326, 12.012], [-20.825, 5.347, 12.012], [-3.704, 3.883, 13.016], [-11.246, 3.889, 13.053], [-18.866, 3.864, 13.002], [-0.111, 1.458, 13.03], [-7.659, 1.416, 13.092], [-15.179, 1.478, 12.997], [-3.654, 1.205, 13.405], [-11.301, 1.22, 13.432], [-18.86, 1.192, 13.434], [-0.088, 4.119, 13.444], [-7.659, 4.072, 13.353], [-15.205, 4.152, 13.432], [-5.644, 2.596, 14.362], [-13.248, 2.713, 14.428], [-20.814, 2.65, 14.436], [-5.712, 5.3, 14.532], [-13.24, 5.364, 14.572], [-20.81, 5.316, 14.572], [-1.915, 5.34, 14.647], [-9.408, 5.301, 14.681], [-17.031, 5.338, 14.629], [-3.786, 2.792, 14.449], [-11.358, 2.808, 14.514], [-18.903, 2.797, 14.462], [-0.025, 2.514, 14.51], [-7.526, 2.558, 14.562], [-15.145, 2.544, 14.455], [-1.907, 2.679, 14.691], [-9.48, 2.614, 14.703], [-17.026, 2.664, 14.556], [-7.501, 1.152, 15.769], [-15.095, 1.135, 15.615], [-22.659, 1.077, 15.649], [-3.883, 4.174, 15.656], [-11.366, 4.204, 15.719], [-18.948, 4.206, 15.621], [-9.166, 2.491, 17.448], [-6.361, 5.456, 17.983], [-2.966, 3.245, 17.812], [-15.4, 1.616, 18.01], [-12.082, 4.519, 18.119], [-22.305, 1.064, 18.102], [-18.933, 3.858, 18.053], [-9.153, 5.085, 21.433], [-6.015, 2.734, 21.55], [-2.823, 0.438, 21.456], [-15.629, 4.278, 21.56], [-12.369, 1.978, 21.629], [-22.223, 3.543, 21.602], [-18.907, 1.208, 21.572], [-9.196, 2.331, 25.05], [-5.962, 5.384, 25.05], [-2.715, 3.094, 25.05], [-15.678, 1.567, 25.05], [-12.444, 4.621, 25.05], [-22.159, 0.804, 25.05], [-18.925, 3.857, 25.05], [-9.203, 5.002, 28.591], [-5.956, 2.712, 28.591], [-2.708, 0.422, 28.591], [-15.684, 4.239, 28.591], [-12.437, 1.949, 28.591], [-22.166, 3.476, 28.591], [-18.918, 1.186, 28.591]]}, "work_of_adhesion_is_capped": "The calculated work to part is larger than the metal's own work of cohesion, so the work of adhesion is the latter. The work to part is the interface's, and a margin of under about 0.1 J/m² doesn't settle which would break first.", "run_times": ["search of a film's placings with PET-MAD (148 atoms): 250 s on 16 vCPUs (AMD EPYC).", "r²SCAN+rVV10 relaxation of a slab, 5 runs (28 to 148 atoms): 25 to 457 s each on 16 vCPUs (AMD EPYC, Intel Xeon).", "r²SCAN+rVV10 levels of a slab (148 atoms): 117 s on 16 vCPUs (AMD EPYC)."]}